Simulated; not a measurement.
{"material": "amorphous Si₇₄N₂₆ at 2.509 g/cm³", "family": "covalent amorphous films", "design": {"base": "Si", "second": "N", "second_percent": 26, "third": null, "third_percent": 0, "fourth": null, "fourth_percent": 0, "packing": 98}, "nominal_atomic_percent": {"N": 26.0, "Si": 74.0}, "method": "One cell of this glass, which learned potentials quenched from the melt and DFT then relaxed. One cell's values scatter about the glass's. Springs hindered gas molecules from forming while it was hot, and where there is Si they also hinder any O from bonding to C or H. The density is an input. So fast a quench leaves far more dangling bonds than a real film has, and the composition may really crystallise or unmix. VASP then calculated the cells in r²SCAN+rVV10 at one k-point, without spin. A cell counts as relaxed if no force is over 0.15 eV/Å. A learned potential proposes how the ions follow a strain or a field, and directions in which it slides are pinned. That can leave one cell's modulus a fifth too high. The moduli are Voigt's averages, an upper bound. Neighbours are counted within 0.4 Å of the sum of their covalent radii but not across four-membered rings, and their means are over the atoms other than hydrogen. The mean bond length averages each kind of bond's median, and leaves out bonds to hydrogen. The formation energy is from the elements' crystals and molecules, whose runs had their own cutoff and k-meshes, with no correction. The electrons' responses are plain r²SCAN's. The spectrum is of independent electrons on a finer mesh, with the empty bands raised by HSE06's shift. The index is at 633 nm, from ε∞ in a finite field, with that spectrum's dispersion. A defect's absorption can pull a cell's index below √ε∞.", "check_against_measurements": {"summary": "Against measurements on deposited films, at their measured densities, this method's mean error, and its root-mean-square error in a change, were: Young's modulus 15% high and 31% (9 cases, and 4 with no value); index 31% high and 76% (10 cases, and 7 with no value); dielectric constant κ 4% low and 23% (13 cases, and 1 with no value). Over amorphous materials of all sorts, they were 1% high and 2% for 50 bond lengths, and 1% high and 13% for 53 coordination numbers. The index did no better than predicting no change. No formation energy or thermal conductivity was compared.", "properties": {"Young's modulus": {"bar": "missed, with an error in a change of 31%, against a bar of 22% and 143% for predicting no change", "least_change_taken_as_resolved": "37%"}, "dielectric constant κ": {"bar": "missed, with an error in a change of 23%, against a bar of 15% and 40% for predicting no change", "least_change_taken_as_resolved": "27%"}, "mean bond length": {"bar": "missed, with an error in a change of 2.7% among films, against a bar of 2% and 22% for predicting no change", "least_change_taken_as_resolved": "4%"}, "mean coordination number": {"bar": "missed, with an error in a change of 13% (15% among films), against a bar of 10% and 69% for predicting no change", "least_change_taken_as_resolved": "17%"}}, "failed": {"refractive index": "an error in a change of 76%, against a bar of 3.5% and 18% for predicting no change"}}, "atoms_in_the_cell": {"N": 26, "Si": 74}, "density_g_per_cm3": 2.509, "youngs_modulus_gpa": 145.109, "mean_coordination": 3.7, "mean_bond_length_angstrom": 2.109, "formation_energy_ev_per_atom": -0.274, "pressure_gpa": -1.551, "bulk_modulus_gpa": 93.773, "shear_modulus_gpa": 58.413, "hse06_gap_between_levels_at_gamma_ev": 0.314, "failures": ["It gave no response to a field. Its ε∞ was very uneven or far too large, as a level in the gap can make it, and is left out."], "structure_from_the_learned_potential": {"cubic_cell_side_angstrom": 11.736, "positions_angstrom": {"N": [[6.533, 1.49, 7.522], [9.795, 4.142, 8.334], [5.121, 5.978, 9.49], [5.323, 2.741, 5.49], [7.687, 10.788, 7.045], [9.51, 8.706, 6.312], [7.117, 5.261, 4.261], [10.678, 6.971, 8.261], [5.482, 11.119, 8.995], [0.069, 5.132, 10.129], [5.966, 1.886, 10.387], [4.873, 3.406, 8.438], [10.703, 6.132, 5.542], [4.194, 5.348, 4.201], [9.375, 1.316, 7.658], [1.201, 4.736, 4.617], [10.747, 3.179, 5.835], [4.021, 0.323, 4.544], [2.633, 4.823, 9.126], [7.981, 3.513, 6.339], [0.551, 4.859, 7.386], [5.761, 5.214, 6.719], [4.278, 4.025, 11.241], [3.082, 2.884, 3.707], [3.093, 4.109, 6.417], [8.229, 6.364, 6.865]], "Si": [[2.222, 5.166, 7.507], [4.251, 4.528, 9.597], [8.456, 3.928, 9.518], [10.628, 10.073, 6.154], [4.626, 9.693, 1.229], [0.497, 10.679, 11.432], [6.924, 2.192, 5.941], [2.079, 9.405, 4.494], [2.687, 11.012, 1.423], [11.61, 3.811, 1.486], [6.416, 8.479, 2.455], [11.416, 8.445, 8.993], [8.537, 11.547, 2.18], [3.856, 10.412, 9.153], [5.62, 4.934, 3.274], [1.206, 8.533, 10.856], [4.926, 2.461, 11.696], [7.3, 7.522, 7.917], [6.731, 10.997, 0.525], [11.107, 5.28, 8.578], [2.554, 11.506, 3.712], [8.343, 0.911, 4.435], [7.568, 7.724, 10.255], [8.613, 9.206, 1.968], [5.795, 6.42, 1.395], [5.286, 6.515, 7.812], [11.615, 10.008, 4.065], [11.664, 4.678, 5.805], [5.999, 8.797, 4.778], [2.887, 4.576, 0.527], [11.224, 1.986, 0.059], [2.874, 4.291, 4.708], [6.35, 2.638, 8.864], [4.524, 1.945, 4.13], [4.743, 3.816, 6.753], [0.273, 0.548, 3.557], [3.273, 7.241, 6.856], [7.699, 5.131, 1.076], [10.445, 6.483, 3.838], [1.54, 4.261, 10.333], [7.986, 2.71, 1.283], [1.372, 1.903, 10.449], [9.818, 7.043, 6.719], [9.05, 0.029, 6.475], [0.651, 5.382, 3.094], [5.822, 2.696, 2.226], [10.96, 0.142, 1.452], [1.638, 11.515, 9.469], [2.961, 9.577, 6.931], [10.176, 10.313, 10.069], [4.7, 10.791, 5.621], [8.937, 0.556, 9.286], [9.689, 3.334, 2.713], [8.718, 5.799, 10.904], [3.708, 8.801, 10.902], [8.547, 5.305, 3.212], [8.401, 9.54, 11.416], [10.441, 2.095, 4.461], [10.959, 5.536, 11.606], [7.332, 5.125, 6.022], [3.28, 8.21, 2.9], [0.739, 10.117, 7.683], [6.56, 0.243, 10.166], [9.52, 3.006, 7.068], [4.202, 7.054, 4.717], [6.149, 11.541, 7.429], [7.784, 9.156, 6.462], [2.155, 6.525, 1.77], [2.922, 1.342, 0.429], [0.213, 7.429, 0.86], [10.692, 8.442, 2.633], [2.284, 2.89, 2.089], [5.349, 7.089, 10.817], [9.1, 2.215, 10.959]]}}, "structure_relaxed_by_dft": {"cubic_cell_side_angstrom": 11.736, "positions_angstrom": {"N": [[6.556, 1.499, 7.501], [9.81, 4.129, 8.336], [5.164, 5.922, 9.488], [5.341, 2.735, 5.472], [7.682, 10.768, 7.086], [9.509, 8.707, 6.296], [7.123, 5.255, 4.253], [10.664, 6.969, 8.259], [5.452, 11.156, 8.99], [0.089, 5.172, 10.13], [5.959, 1.907, 10.388], [4.869, 3.384, 8.427], [10.704, 6.128, 5.551], [4.215, 5.343, 4.213], [9.362, 1.309, 7.674], [1.209, 4.749, 4.613], [10.761, 3.161, 5.829], [4.023, 0.321, 4.592], [2.645, 4.822, 9.127], [8.0, 3.517, 6.333], [0.555, 4.857, 7.39], [5.766, 5.193, 6.721], [4.268, 4.022, 11.256], [3.097, 2.886, 3.689], [3.093, 4.109, 6.413], [8.219, 6.364, 6.867]], "Si": [[2.228, 5.178, 7.505], [4.255, 4.497, 9.599], [8.458, 3.938, 9.505], [10.632, 10.075, 6.173], [4.688, 9.691, 1.192], [0.384, 10.667, 11.368], [6.95, 2.197, 5.92], [2.049, 9.409, 4.435], [2.73, 10.999, 1.427], [11.576, 3.872, 1.452], [6.413, 8.442, 2.451], [11.385, 8.442, 9.001], [8.526, 11.512, 2.194], [3.824, 10.454, 9.169], [5.627, 4.919, 3.262], [1.2, 8.544, 10.851], [4.912, 2.452, 11.715], [7.297, 7.519, 7.922], [6.719, 10.992, 0.506], [11.108, 5.284, 8.582], [2.584, 11.518, 3.687], [8.381, 0.889, 4.467], [7.54, 7.722, 10.26], [8.602, 9.175, 1.995], [5.786, 6.396, 1.385], [5.294, 6.488, 7.819], [11.607, 10.052, 4.068], [11.666, 4.669, 5.809], [6.01, 8.764, 4.781], [2.864, 4.591, 0.522], [11.216, 2.011, 0.079], [2.887, 4.297, 4.705], [6.365, 2.654, 8.85], [4.545, 1.928, 4.121], [4.741, 3.797, 6.742], [0.321, 0.586, 3.526], [3.283, 7.229, 6.877], [7.703, 5.147, 1.067], [10.448, 6.488, 3.849], [1.541, 4.264, 10.326], [7.979, 2.74, 1.27], [1.354, 1.923, 10.442], [9.811, 7.043, 6.718], [9.038, 0.007, 6.508], [0.669, 5.435, 3.105], [5.836, 2.674, 2.234], [10.958, 0.144, 1.452], [1.605, 11.534, 9.494], [2.96, 9.565, 6.973], [10.136, 10.309, 10.043], [4.687, 10.756, 5.63], [8.889, 0.551, 9.306], [9.697, 3.337, 2.706], [8.724, 5.812, 10.894], [3.702, 8.787, 10.875], [8.561, 5.31, 3.206], [8.391, 9.507, 11.436], [10.454, 2.096, 4.444], [10.972, 5.609, 11.596], [7.335, 5.12, 6.018], [3.3, 8.176, 2.945], [0.73, 10.12, 7.693], [6.526, 0.252, 10.179], [9.53, 2.991, 7.07], [4.262, 7.045, 4.758], [6.14, 11.552, 7.422], [7.778, 9.148, 6.466], [2.164, 6.543, 1.745], [2.9, 1.321, 0.429], [0.213, 7.491, 0.885], [10.689, 8.466, 2.668], [2.308, 2.895, 2.067], [5.32, 7.06, 10.804], [9.086, 2.226, 10.965]]}}, "run_times": ["melt and quenches on learned NEPs in LAMMPS, and an anneal on PET-MAD-S 1.6, 6 runs (100 atoms): 3,533 to 5,190 s each on 4 vCPUs (AMD EPYC).", "r²SCAN+rVV10 relaxation in VASP, 6 runs (100 atoms): 437 to 888 s each on 16 vCPUs (AMD EPYC, Intel Xeon).", "r²SCAN response to a field in VASP, with no result: 94 s on 16 vCPUs (AMD EPYC).", "r²SCAN+rVV10 elastic constants in VASP, 6 runs (100 atoms): 1,092 to 1,422 s each on 16 vCPUs (AMD EPYC).", "HSE06 levels in VASP, 4 runs (100 atoms): 127 to 144 s each on 16 vCPUs (AMD EPYC).", "r²SCAN optical spectrum in VASP, 4 runs (100 atoms): 496 to 774 s each on 16 vCPUs (AMD EPYC).", "r²SCAN response to a field in VASP, 3 runs (100 atoms): 982 to 2,666 s each on 16 vCPUs (AMD EPYC, Intel Xeon).", "r²SCAN+rVV10 force constants in VASP, 3 runs (100 atoms): 529 to 2,152 s each on 16 vCPUs (AMD EPYC, Intel Xeon)."]}